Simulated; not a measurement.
{"formula": "KClO4", "space_group": "Pnma", "property": "effective masses", "method": {"name": "r²SCAN without spin–orbit coupling or phonons, as the bare bands' conductivity masses, averaged over each edge's carriers at 300 K", "program": "The DFT code and BoltzTraP2 26.3.1", "known_error": "We have no test on bands as narrow as its holes', whose masses depend strongly on the functional, and whose real carriers often hop as small polarons, while in our tests the electrons' masses of 12 semiconductors were 8% off HSE06's."}, "notes": ["A carrier's mass is the harmonic mean over directions.", "The distance to the next band is the least at one k-point, among the states within 0.1 eV of the edge.", "Coordinates of k are in the reciprocal axes of the conventional cell.", "The remaining notes are on the crystal's structure and ground state.", "The gap in r²SCAN is typically 20 to 30% too narrow, by our tests."], "caution": "The crystal's structure or ground state is in some doubt; see the notes after the results.", "structure": {"cell": {"a": 8.788, "b": 5.636, "c": 7.238}, "sites": [["K", "4c", 0.1807, 0.25, 0.1593], ["Cl", "4c", 0.0701, 0.25, 0.6874], ["O", "4c", 0.1951, 0.25, 0.5571], ["O", "4c", 0.4264, 0.25, 0.9084], ["O", "8d", 0.0809, 0.0406, 0.8041]], "relaxed_in": "r²SCAN", "starting_structure": "a measured one from the Crystallography Open Database"}, "values": {"electron_mass_mₑ": 0.61, "electron_masses_by_direction_mₑ": {"along b": 0.59, "along c": 0.61, "along a": 0.65}, "electron_density_of_states_mass_mₑ": 0.61, "effective_density_of_conduction_states_at_300_K_per_cm3": 1.2e+19, "conduction_bottom_at": "Γ", "distance_to_the_next_conduction_band_eV": 0.97, "hole_mass_mₑ": 12, "hole_masses_by_direction_mₑ": {"along b": 8.0, "along c": 10, "along a": 31}, "hole_density_of_states_mass_mₑ": 17, "effective_density_of_valence_states_at_300_K_per_cm3": 1.7e+21, "valence_top_at": "near k = (0, 0, 0.33)", "distance_to_the_next_valence_band_eV": 0.0}, "ground_state": {"method": "r²SCAN", "program": "dft", "energy_above_hull_meV_per_atom": 28, "magnetic_order": "none"}, "notes_on_the_results": {"notes": ["The remaining notes are on the crystal's structure and ground state.", "Only estimates put some other structures of this formula higher, so one may still be lower. They rest partly on a stored DFT result in the DFT code's r²SCAN+rVV10, shifted by a fit to the scale of the DFT code's r²SCAN, and partly on structures that a learned potential relaxed, and DFT didn't."]}, "run_times": {"this_property": ["r²SCAN single point with band energies, 5 runs (24 atoms, 24 k-points): from 12 s (bands at 36 k-points) to 24 s (bands at 320 k-points) on 16 vCPUs (AMD EPYC), summing to 94 s.", "r²SCAN single point with band energies (24 atoms, 24 k-points, bands at 1 k-point): 10 s on 4 vCPUs (AMD EPYC).", "BoltzTraP2, band interpolation and Boltzmann transport (24 atoms, 13 bands, 304 irreducible k-points): 9 s on 4 vCPUs (AMD EPYC).", "Together these used 26 vCPU-minutes."]}}